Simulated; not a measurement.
{"formula": "La2CoIrO6", "space_group": "P2_1/c", "property": "effective masses", "method": {"name": "r²SCAN+U without spin–orbit coupling or phonons, as the bare bands' conductivity masses, averaged over each edge's carriers at 300 K", "program": "The DFT code and BoltzTraP2 26.3.1"}, "notes": ["A carrier's mass is the harmonic mean over directions.", "The distance to the next band is the least at one k-point, among the states within 0.1 eV of the edge.", "A density-of-states mass is that of one band with both spins which would hold as many carriers.", "Spin–orbit coupling on its heavy atoms can change the masses markedly.", "The moments are held in their order, which a real crystal may have lost at 300 K. Another order, even of nearly the same energy, can halve or double a heavy mass.", "These masses can depend strongly on the U, and with the same U two codes differed by a quarter in one of our tests. Real carriers in such a crystal may hop as small polarons, which are left out.", "Coordinates of k are in the reciprocal axes of the conventional cell.", "The remaining notes are on the crystal's structure and ground state.", "The ground state's two gaps alone don't show whether spin–orbit coupling has inverted the bands.", "The magnetic orders were compared without spin–orbit coupling, which is strong on Ir, and can change which is lowest.", "r²SCAN+U can choose the wrong magnetic order, or give one to a crystal that really has none."], "caution": "Some of these results are doubtful; see the notes after them.", "values": {"electron_mass_mₑ": 2.4, "electron_masses_by_direction_mₑ": {"at 5° from the normal to the ab plane": 1.4, "at 5° from a": 2.8, "along b": 4.9}, "electron_density_of_states_mass_mₑ": 2.0, "effective_density_of_conduction_states_at_300_K_per_cm3": 7.1e+19, "conduction_bottom_at": "zone-boundary point k = (0.5, 0, 0)", "distance_to_the_next_conduction_band_of_its_spin_eV": 0.0, "distance_to_the_conduction_bottom_of_the_other_spin_eV": 2.4, "hole_mass_mₑ": 6.9, "hole_masses_by_direction_mₑ": {"at 27° from the normal to the bc plane": 5.3, "along b": 6.2, "at 27° from c": 12}, "hole_density_of_states_mass_mₑ": 9.9, "effective_density_of_valence_states_at_300_K_per_cm3": 7.8e+20, "valence_top_at": "near k = (0.27, 0, −0.62)", "distance_to_the_next_valence_band_of_its_spin_eV": 0.0, "distance_to_the_valence_top_of_the_other_spin_eV": 0.02}, "structure": {"cell": {"a": 5.503, "b": 5.816, "c": 9.534, "beta": 124.43}, "sites": [["La", "4e", 0.231, 0.0554, 0.7475], ["Co", "2a", 0, 0, 0], ["Ir", "2d", 0.5, 0, 0.5], ["O", "4e", 0.1558, 0.2024, 0.4516], ["O", "4e", 0.2677, 0.7074, 0.4576], ["O", "4e", 0.3365, 0.0233, 0.253]], "relaxed_in": "r²SCAN+U (U = 2.3 eV on Co)", "starting_structure": "a calculated one from the Materials Project"}, "ground_state": {"method": "r²SCAN+U", "program": "dft", "energy_above_hull_meV_per_atom": 0, "magnetic_order": "ferromagnetic"}, "notes_on_the_results": {"notes": ["HSE06 puts the valence top at zone-boundary point k = (0.5, 0.5, −0.5), so the holes' masses may differ from these.", "The gap of these bands, 0.20 eV, is well under HSE06's, 1.38, but HSE06 can overstate the gaps of such compounds, so either may be the nearer.", "The real crystal may be a metal, without these band edges.", "The remaining notes are on the crystal's structure and ground state.", "The crystal has moments on Ir, which has no U, and in our tests on such compounds so narrow a gap in r²SCAN+U was typically a seventh of HSE06's."], "on_the_method": {"known_error": "We have no test on magnets or on bands as narrow as its holes', whose masses depend strongly on the functional and the U, and whose real carriers often hop as small polarons."}}, "run_times": {"this_property": ["r²SCAN+U single point with band energies, 7 runs (20 atoms, 160 k-points, spin-polarised): from 35 s (bands at 1 k-point) to 94 s (bands at 263 k-points) on 16 vCPUs (AMD EPYC), summing to 7.6 min.", "BoltzTraP2, band interpolation and Boltzmann transport (20 atoms, 10 bands, 611 irreducible k-points): 40 s on 4 vCPUs (AMD EPYC).", "Together these used 2.1 vCPU-hours."]}}